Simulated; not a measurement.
{"formula": "TiPd6Zn5", "space_group": "P2/m", "property": "Bader charges", "method": {"name": "r²SCAN, with Bader's analysis of the density", "program": "our DFT code", "known_error": "In our tests on over 100 crystals, our DFT code's and VASP's mean charges of an element differed by 0.01 e in the median, and by about 0.3 e at most, in perchlorates, where our DFT code's match a calculation with all the electrons."}, "notes": ["Sites are numbered by element in the order of the structure's list, and are given only where an element's atoms differ by 0.05 e or more.", "A Bader charge is not an oxidation state: in a salt it's usually smaller, and in an alloy it also counts how the atoms share the space.", "Our own script averages the atoms' charges, and gives any maximum of the density on a bond between two like atoms of a non-metal or metalloid to those atoms.", "Electrons between the atoms, as in an electride, count as an atom's unless the density has a maximum there."], "structure": {"cell": {"a": 4.492, "b": 5.727, "c": 6.687, "beta": 98.49}, "sites": [["Ti", "1a", 0, 0, 0], ["Pd", "2j", 0.5, 0.2512, 0], ["Pd", "4o", 0.1583, 0.2514, 0.3322], ["Zn", "1b", 0, 0.5, 0], ["Zn", "2m", 0.3432, 0, 0.6648], ["Zn", "2n", 0.3417, 0.5, 0.6687]], "relaxed_in": "r²SCAN", "starting_structure": "a calculated one from the Alexandria database"}, "values": {"mean_charges_e": {"Ti": 1.52, "Pd": -0.59, "Zn": 0.41}, "charges_of_unlike_sites_e": {"Pd1": -0.66, "Pd2": -0.56, "Zn1": 0.33, "Zn2": 0.41, "Zn3": 0.44}, "mean_basin_volumes_Å3": {"Ti": 9.5, "Pd": 17.1, "Zn": 11.6}}, "ground_state": {"method": "r²SCAN", "program": "our DFT code", "energy_above_hull_meV_per_atom": 15, "magnetic_order": "none"}, "run_times": {"this_property": ["Our DFT code, r²SCAN single point with Bader charges (12 atoms, 528 k-points): 24 s on 16 vCPUs (AMD EPYC)."]}}